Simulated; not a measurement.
{"formula": "Pb2P2O7", "space_group": "P-1", "property": "orbital make-up of the electronic states", "method": {"name": "r²SCAN, with Löwdin's projections of the states", "program": "our DFT code", "known_error": "In our tests on 61 crystals, our DFT code and VASP agreed within 0.05 eV on a centre and 1 point on a share nine times in ten, but another choice of orbitals often changes a share by 10 to 60% of itself, and typically moves a centre by 0.1 eV, or by 0.3 for an early metal's d and 0.7 for a metal's p."}, "notes": ["Our DFT code projects the states on free atoms' orbitals, made orthogonal by Löwdin's method, and our own script averages over energy, so counts and shares are approximate.", "A shell's centre is the mean energy of the middle 80% of its filled states, over all its element's atoms, and its marks are the means around their 10% and 90% points. Its count includes its share of the bonds, so a formally empty shell has one too.", "What a shell has below the lowest energy that is counted, as in the 2s bands of N, O and F, is left out, so its count can be short.", "Energies are from the valence-band top, and states are counted down to −12 eV, or −17 for Pb 6s. A shell may have gaps between its marks, so its centre is a mean and needn't be a level. Weight in a distant band can pull a mark far out, and the centre too.", "The shares of the highest filled and the lowest empty state are means over any states that are degenerate with them. Those within 0.3 eV can differ, since a flatter band nearby can outweigh that state.", "The rest of the states lies in shells that aren't named, such as most elements' outer s, or in no orbital, as between the atoms.", "These states are calculated without spin–orbit coupling, which would split Pb 6p.", "The remaining notes are on the crystal's structure and ground state.", "The gap in r²SCAN is typically 20 to 30% too narrow, by our tests.", "With spin–orbit coupling a gap in r²SCAN is usually too narrow, so it needn't be nearer the real one than the gap without."], "caution": "The crystal's structure or ground state is in some doubt; see the notes after the results.", "structure": {"cell": {"a": 6.973, "b": 6.999, "c": 12.829, "alpha": 83.16, "beta": 89.39, "gamma": 89.67}, "sites": [["Pb", "2i", 0.091, 0.31, 0.1453], ["Pb", "2i", 0.2467, 0.702, 0.3504], ["Pb", "2i", 0.3252, 0.2885, 0.8589], ["Pb", "2i", 0.3496, 0.8757, 0.6328], ["P", "2i", 0.1677, 0.8013, 0.0855], ["P", "2i", 0.1844, 0.1987, 0.4102], ["P", "2i", 0.2321, 0.3956, 0.5984], ["P", "2i", 0.4208, 0.7912, 0.8997], ["O", "2i", 0.008, 0.6819, 0.0434], ["O", "2i", 0.0102, 0.1336, 0.3558], ["O", "2i", 0.0879, 0.9663, 0.1379], ["O", "2i", 0.089, 0.4199, 0.6858], ["O", "2i", 0.1097, 0.2871, 0.5149], ["O", "2i", 0.2937, 0.8935, 0.9852], ["O", "2i", 0.2914, 0.6443, 0.8566], ["O", "2i", 0.2999, 0.3544, 0.3437], ["O", "2i", 0.3039, 0.6685, 0.154], ["O", "2i", 0.3013, 0.5835, 0.5387], ["O", "2i", 0.3173, 0.0297, 0.4489], ["O", "2i", 0.3947, 0.2599, 0.6383], ["O", "2i", 0.4039, 0.2989, 0.0433], ["O", "2i", 0.4703, 0.9571, 0.8175]], "relaxed_in": "r²SCAN", "starting_structure": "a measured one from the Crystallography Open Database"}, "values": {"filled_shells": {"Pb 6s": {"electrons_per_atom": 1.9, "centre_eV": -4.83, "lower_mark_eV": -7.6, "upper_mark_eV": -0.4}, "Pb 6p": {"electrons_per_atom": 0.8, "centre_eV": -3.65, "lower_mark_eV": -6.6, "upper_mark_eV": -1.3}, "P 3p": {"electrons_per_atom": 1.1, "centre_eV": -5.33, "lower_mark_eV": -9.1, "upper_mark_eV": -2.6}, "O 2p": {"electrons_per_atom": 5.0, "centre_eV": -2.97, "lower_mark_eV": -6.7, "upper_mark_eV": -0.6}}, "shares_within_0.3_eV_of_the_valence_band_top_percent": {"O 2p": 75, "Pb 6s": 20, "Pb 6p": 2, "P 3p": 1, "the rest": 2}, "shares_within_0.3_eV_of_the_conduction_band_bottom_percent": {"Pb 6p": 76, "O 2p": 5, "P 3p": 2, "Pb 6s": 1, "the rest": 17}, "shares_of_the_highest_filled_state_percent": {"O 2p": 72, "Pb 6s": 23, "Pb 6p": 3, "the rest": 2}, "shares_of_the_lowest_empty_state_percent": {"Pb 6p": 76, "O 2p": 4, "P 3p": 2, "Pb 6s": 1, "the rest": 18}}, "ground_state": {"method": "r²SCAN", "program": "our DFT code", "energy_above_hull_meV_per_atom": 0, "magnetic_order": "none"}, "notes_on_the_results": {"notes": ["The remaining notes are on the crystal's structure and ground state.", "The ground state's band edges weren't searched for again with spin–orbit coupling, so its gap with that may be too wide."]}, "run_times": {"this_property": ["Our DFT code, r²SCAN single point with density of states (44 atoms, 48 k-points, 320-point k-mesh for the density of states): 6.7 min on 16 vCPUs (AMD EPYC)."]}}